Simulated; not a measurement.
{"series": "The residual resistivity of amorphous W–N–O with about 10 at.% O", "what_changes": "the share of N, in place of W", "about": "These values are gathered from the members' own records, and the series may have further members that aren't given here. A pair of members is compared in the methods that have both. The methods disagree on it if two put it in opposite orders, each by more than any stated margin, and it's otherwise too close to tell if one is within that margin. Signs are counted likewise. A percentage is null where the mean size is within the margin. Agreement between methods doesn't show that they're right.", "quantities": [{"quantity": "the residual resistivity, in µΩ·cm", "methods_and_checks": ["The Kubo–Greenwood formula on plane-wave DFT in VASP, with our own extrapolation from an added scattering rate η to none, in three glasses of about 140 atoms that a learned potential quenched, with their atoms at rest after relaxations by a learned potential and then PBEsol. The cells' scatter leaves a value unsure by several per cent or more, in all the methods alike, so close members' order is unsure. We haven't tested the size of the glass's cell, or the speed of its quench. This method missed its lab check on glasses. r²SCAN (or PBEsol, for one with moments) was off by a factor of 1.5 on average, where our limit for passing is 1.35, against the measured resistivities of 14 amorphous alloys of transition metals with Si, Al or N. It was too low for 12 of them, and sevenfold too low for the richest in Si. It also put two of Ti with Si in the wrong order, among three pairs that differ only in composition. All were of two elements, only one had N, and none had Cu, Ru, Rh, Ir, B, C, O or two transition metals."], "members": [{"member": "17.9 at.% N", "r²SCAN": 182.0, "PBEsol": 172.0, "LDA": 169.0}, {"member": "35.7 at.% N", "r²SCAN": 287.0, "PBEsol": 263.0, "LDA": 260.0}], "agreement": {"margin": 10.0, "all methods": {"on_each_member's_sign": {"agree": 2, "disagree": 0}, "on_each_pair's_order": {"agree": 1, "disagree": 0}}, "PBEsol against r²SCAN": {"on_each_member's_sign": {"agree": 2, "disagree": 0}, "on_each_pair's_order": {"agree": 1, "disagree": 0}, "mean_difference": -17.0, "mean_absolute_difference_as_percent_of_the_mean_size": 7.2, "mean_absolute_difference_in_changes_between_members_as_percent_of_their_mean_size": 13.3}, "LDA against r²SCAN": {"on_each_member's_sign": {"agree": 2, "disagree": 0}, "on_each_pair's_order": {"agree": 1, "disagree": 0}, "mean_difference": -20.0, "mean_absolute_difference_as_percent_of_the_mean_size": 8.5, "mean_absolute_difference_in_changes_between_members_as_percent_of_their_mean_size": 13.3}}}]}